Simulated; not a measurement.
{"formula": "Ag4TiS4", "space_group": "I-42m", "property": "large polarons", "method": {"name": "r²SCAN, by Fröhlich's model and Feynman's solution of it, from the band masses, the Born charges and the vibrations at Γ", "program": "dft", "known_error": "In our tests on six simple semiconductors and halides, the electrons' coupling lay within 20% of the value that follows from measurements in five (listed by Devreese, arXiv:cond-mat/0004497) and was half of it in CuCl (whose measured phonon we took from memory), and holes, edges of d or f bands and compounds of Pb, Bi or Po weren't tested."}, "notes": ["Masses are in electron masses, at the polar phonons' energy from each band edge, and α is the Fröhlich coupling. The model leaves out short-range forces, which can trap a carrier whatever its α.", "Here k is in the reciprocal vectors of the cell that is given.", "The remaining notes are on the crystal's structure and ground state.", "r²SCAN puts Cu's and Ag's filled d levels too high, so such a compound's gap is typically 0.6 to 1.1 eV too narrow, and can close."], "caution": "Some of these results are doubtful; see the notes after them.", "values": {"electron_frohlich_coupling": null, "electron_polaron_binding_meV": null, "electron_polaron_mass_m_e": null, "hole_frohlich_coupling": null, "hole_polaron_binding_meV": null, "hole_polaron_mass_m_e": null, "mean_longitudinal_polar_phonon_meV": null}, "structure": {"cell": {"a": 6.045, "c": 10.713}, "sites": [["Ag", "4c", 0, 0.5, 0], ["Ag", "4e", 0, 0, 0.2984], ["Ti", "2a", 0, 0, 0], ["S", "8i", 0.2179, 0.2179, 0.1268]], "relaxed_in": "r²SCAN", "starting_structure": "a calculated one, made by putting other elements into a structure from the Materials Project or the Crystallography Open Database and relaxing it with the learned potential PET-OMat"}, "ground_state": {"method": "r²SCAN", "program": "dft", "energy_above_hull_meV_per_atom": 7, "magnetic_order": "none"}, "notes_on_the_results": {"notes": ["A vibration at Γ is imaginary, at 21i cm⁻¹, so the crystal would distort. That vibration's kinetic energy is 90% Ag and 10% S.", "ε∞ is 7.08. What follows is for the undistorted crystal, and leaves out any vibration that stays imaginary with the long wave's own field. By the others, 1/ε∞ − 1/ε₀, as a mean over directions, is 0.0298. The longitudinal polar modes that screen most lie between 11 and 52 meV. One mean stands for them only roughly. Of all this, only ε∞ counts as a value.", "Electrons, at the zone-boundary point k = (0, 0, 1): the conductivity mass is 1.2, and α uses ⟨√m⟩² = 1.3. Summed over the polar modes, α is 0.81, and with a mean phonon of 29 meV the length √(ħ/2mω) is 10.0 Å. The polaron is bound by 23.6 meV, and its mass is 1.4. By direction and band, the masses run from about 0.98 to 3.0 or more, so one mass stands for them only roughly. None of these numbers for the electrons counts as a value, since the crystal would distort.", "Holes, at the zone-boundary point k = (0.5, 0.5, 0): the conductivity mass is 1.2, and α uses ⟨√m⟩² = 1.5. Summed over the polar modes, α is 0.92, and with a mean phonon of 28 meV the length √(ħ/2mω) is 9.7 Å. The polaron is bound by 25.8 meV, and its mass is 1.5. With the band's anisotropy, the coupling is taken to add to the polaron's mass as α = 1.38 would in a round band. By direction and band, the masses run from about 0.54 to 14 or more, so one mass stands for them only roughly. None of these numbers for the holes counts as a value, since the crystal would distort.", "With so narrow a calculated gap, ε∞ and a light band's mass can be far off, and the polarons' values with them."]}, "run_times": {"this_property": ["r²SCAN DFPT Γ-point phonons, permittivity and Born charges with their ground state (9 atoms, 75 k-points, further k-points of its own for the field's response): 36 s on 16 vCPUs (Intel Xeon).", "r²SCAN DFPT Γ-point phonons with their ground state (9 atoms, 288 k-points): 70 s on 16 vCPUs (Intel Xeon).", "r²SCAN single point with band energies, 3 runs (9 atoms, 75 k-points): from 13 s (bands at 7 k-points) to 26 s (bands at 49 k-points) on 4 vCPUs (Intel Xeon), summing to 56 s.", "Together these used 32 vCPU-minutes."]}}